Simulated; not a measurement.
{"series": "Substitutional Ti at the 90° Shockley partial (double period) in diamond-cubic elements", "what_changes": "the host", "about": "These values are gathered from the members' own records, and the series may have further members that aren't given here. A pair of members is compared in the methods that have both. The methods disagree on it if two put it in opposite orders, each by more than any stated margin, and it's otherwise too close to tell if one is within that margin. Signs are counted likewise. A percentage is null where the mean size is within the margin. Agreement between methods doesn't show that they're right.", "quantities": [{"quantity": "the binding energy at the best place found, with the Fermi level at mid-gap unless a note says otherwise, in eV (positive for attraction)", "methods_and_checks": ["Plane-wave PAW DFT, on periodic arrays of dislocations 1 to 4 nm apart. r²SCAN relaxed the structures, and the other methods are single points. This kind of calculation missed its small check against measurements. In Si, r²SCAN binds neutral O 44% and neutral B 90% more strongly than measured, and neutral Au 53% more weakly, though measurements average over sites. A weaker check of sites, mostly against images of nitride alloys, passed with 9 of 10: in eight cases in GaN, AlN and diamond (four from one experiment) r²SCAN puts the solute on the observed side of the core, as its size alone would, and in GaN it picks the dislocation that gathers more Al, but not the one that gathers more Mg. Binding energies in other hosts, and the charge levels, are unchecked."], "members": [{"member": "diamond", "note": "Its charge is −1 at the core and 0 in the perfect crystal. Its record lists doubts.", "r²SCAN": 4.62, "HSE06": 4.45, "dielectric-dependent r²SCAN hybrid": 4.71}, {"member": "Si", "r²SCAN": 1.02, "HSE06": 1.0, "dielectric-dependent r²SCAN hybrid": 0.98}, {"member": "Ge", "note": "Its charge is −1 at the core and −1 in the perfect crystal. Its record lists doubts.", "r²SCAN": 1.3, "HSE06": 1.27, "dielectric-dependent r²SCAN hybrid": 1.26}], "agreement": {"margin": 0.03, "all methods": {"on_each_member's_sign": {"agree": 3, "disagree": 0}, "on_each_pair's_order": {"agree": 3, "disagree": 0}}, "HSE06 against r²SCAN": {"on_each_member's_sign": {"agree": 3, "disagree": 0}, "on_each_pair's_order": {"agree": 3, "disagree": 0}, "mean_difference": -0.0733, "mean_absolute_difference_as_percent_of_the_mean_size": 3.2, "mean_absolute_difference_in_changes_between_members_as_percent_of_their_mean_size": 4.2}, "dielectric-dependent r²SCAN hybrid against r²SCAN": {"on_each_member's_sign": {"agree": 3, "disagree": 0}, "on_each_pair's_order": {"agree": 3, "disagree": 0}, "mean_difference": 0.00333, "mean_absolute_difference_as_percent_of_the_mean_size": 2.4, "mean_absolute_difference_in_changes_between_members_as_percent_of_their_mean_size": 3.6}}}]}